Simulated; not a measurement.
{"title": "Diffusion of Au through C49 TiSi₂, by Si vacancies", "series": ["Au in silicides, on a non-metal's site", "Guests in C49 TiSi₂, on the Si site"], "method": "Plane-wave PAW DFT in our DFT code, in a neutral periodic cell of the ideal crystal, of fixed size, at 0 K, with no zero-point energy or spin–orbit coupling. The learned potential PET-OMat-S 1.0 proposed starting structures, and gives none of the values. r²SCAN relaxed them with quicker settings: a 2×2×2 k-mesh, a smearing of 0.2 eV, coarser grids, larger cores for a host's late metals, and plane waves that fade out around 390 eV. r²SCAN's energies are single points at those structures, on a 5×5×5 mesh (interpolated from a coarser one) with that cutoff at 450 eV and a search for lower electronic and magnetic states, and are extrapolated from a smearing of 0.1 eV to none. PBEsol, RPBE and optB86b-vdW gave single points on the coarse mesh, with spin only where r²SCAN has moments and with those structures stretched to each one's own lattice, and take r²SCAN's correction for the mesh.", "search": "The potential found 31 forms and tried 79 paths between them. r²SCAN then made 19 relaxations, screened the saddles that could matter by single points, and made 6 climbing-image elastic bands, from bent starts. No saddle's vibrations were calculated. The search allows one vacancy, within 4.8 Å of the guest, and at most one host atom on a wrong site, so it leaves out clusters of vacancies. This is diffusion through the perfect lattice, while in a real film grain boundaries are often much faster.", "definitions": "The migration barrier is the highest saddle of the lowest path found on which the guest can travel without end, over the defect's lowest form. The pair has to travel as a whole, so the vacancy must also get round the guest, or leave it and come back. A binding energy is positive where the two attract. The activation energies are the highest saddle over the lone guest on its site, with and without the cost of making the vacancy, and hold at low temperature while few guests are paired. But where a vacancy costs less than the binding energy, most guests on these sites are paired in equilibrium, so the one with equilibrium vacancies counts from the pair, and equals the migration barrier. Clusters aren't allowed for. A guest that prefers another sort of site has to pay that difference too. A removed host atom goes to a reservoir at either of two limits. Each is where the host meets that pure element (hexagonal close-packed Ti; diamond-cubic Si) or, if that comes first, where the other element's vacancies cost nothing. Each method has its own limits, which are named as in r²SCAN. These are outer bounds, which ignore antisites, the host's other compounds and any that the guest would form. A relaxation volume is by how much the defect would swell the crystal at a fixed shape (which the bulk modulus also assumes), and directions are on the conventional cell's three axes.", "known_errors": "Against measurements, the main method's activation energies with equilibrium vacancies, taken at a pure element's chemical potential or midway between the two and not at these records' narrower limits, were 51% off on average (2.25 eV, and at worst 101% too high, for Mo in MoSi₂) for 10 cases in TiC, ZrC, NbC, NiAl, MoSi₂, TiSi₂, CoSi₂ and TiN, and 9 were too high. That misses our mark for the values. The other functionals erred alike. The cell's size and the search's limits explain a part. The rest, which wasn't tested, is probably that real samples are off stoichiometry, and diffuse by clusters of defects or along boundaries. So diffusion in a real film may be many decades faster. The barrier wasn't checked apart from the other terms. In tests, a final mesh 1.6 times as dense moved 9 barriers by 0.01 eV on average (0.4% of their size, and 0.03 eV at most), and 21 vacancies' formation energies by 0.03 eV on average (1.4% of their size, and 0.13 eV at most). Cells of twice the size moved 14 barriers by 0.09 eV on average (3.0% of their size, and 0.39 eV at most), and 12 vacancies' formation energies by 0.07 eV on average (2.3% of their size, and 0.29 eV at most). VASP in our DFT code's place moved 7 barriers by 0.01 eV on average (0.3% of their size, and 0.02 eV at most), and 4 vacancies' formation energies by 0.01 eV on average (0.3% of their size, and 0.02 eV at most). The search can miss a lower path or form. Of 53 routes that a test searched again, twice as hard and with other potentials, 4 ended with a saddle or a resting form over 0.1 eV lower, and 2 with one that much higher, by up to 23% of the barrier. Binding energies are less sure in proportion. The denser mesh moved 7 of them by 0.03 eV on average (9% of their size, and 0.06 eV at most), and the larger cells moved 10 by 0.04 eV (10%, and 0.14 eV at most).", "host": {"name": "C49 TiSi₂", "structure": "ZrSi₂ type (C49)", "space_group": "Cmcm (63)", "r²SCAN lattice constants, Å": [3.527, 13.514, 3.565], "r²SCAN bulk modulus, GPa": 139, "supercell": "120 sites, at least 13.2 Å from their images", "formation energy, eV per atom": {"r²SCAN": -0.55, "PBEsol": -0.67, "RPBE": -0.52, "optB86b-vdW": -0.57}, "r²SCAN mean Bader charges, e": {"Ti": 1.25, "Si": -0.62}, "r²SCAN chemical potentials, in eV from the pure elements'": {"Ti-rich (where Si vacancies cost nothing)": {"Ti": -0.25, "Si": -0.71}, "Si-rich": {"Ti": -1.66, "Si": 0.0}}}, "values": {"migration barrier, eV": {"r²SCAN": 1.07, "PBEsol": 1.0, "RPBE": 0.93, "optB86b-vdW": 0.91}, "vacancy's formation energy, eV": {"against pure Si": {"r²SCAN": 0.71, "PBEsol": 1.14, "RPBE": 0.69, "optB86b-vdW": 0.88}, "Ti-rich (where Si vacancies cost nothing)": {"r²SCAN": 0.0, "PBEsol": 0.14, "RPBE": 0.0, "optB86b-vdW": 0.03}, "Si-rich": {"r²SCAN": 0.71, "PBEsol": 1.14, "RPBE": 0.69, "optB86b-vdW": 0.88}}, "activation energy with equilibrium vacancies, eV": {"Ti-rich (where Si vacancies cost nothing)": {"r²SCAN": 1.26, "PBEsol": 1.3, "RPBE": 1.08, "optB86b-vdW": 1.1}, "Si-rich": {"r²SCAN": 1.97, "PBEsol": 2.31, "RPBE": 1.77, "optB86b-vdW": 1.95}}, "binding energy of the lowest pair, eV": {"r²SCAN": -0.19, "PBEsol": -0.17, "RPBE": -0.15, "optB86b-vdW": -0.16}, "activation energy at a fixed concentration of vacancies, eV": {"r²SCAN": 1.26, "PBEsol": 1.17, "RPBE": 1.08, "optB86b-vdW": 1.07}, "the path's highest hop that moves the guest": {"in which": "the guest moves 2.25 Å", "its top over the lowest pair, eV": {"r²SCAN": 1.07, "PBEsol": 1.0, "RPBE": 0.93, "optB86b-vdW": 0.91}}, "directions": "That barrier is for travel within the (0 1 0) plane or any equivalent. A vacancy that goes further than 4.8 Å from the guest wasn't tried, and might open more directions at that barrier.", "migration barrier in all three dimensions (an upper bound), eV": {"r²SCAN": 2.39, "PBEsol": 2.34, "RPBE": 2.19, "optB86b-vdW": 2.24}, "agreement": "r²SCAN, PBEsol, RPBE and optB86b-vdW put the migration barrier from 0.91 to 1.07 eV, a spread of 15% of r²SCAN's value."}, "rates": {"about": "Each is log₁₀ of a rate in s⁻¹, as ν exp(−E/kT) with that functional's energy. ν is 1.9 THz, the frequency in a sine-shaped well of the limiting hop's r²SCAN height, length and mass. That leaves out the entropy and the number of equivalent hops, which can add two or more decades, and an error of 0.1 eV is 0.75 decades at 400 °C.", "one pair's passages over the highest saddle": {"100 °C": {"r²SCAN": -2.2, "PBEsol": -1.2, "RPBE": -0.2, "optB86b-vdW": -0.0}, "400 °C": {"r²SCAN": 4.3, "PBEsol": 4.8, "RPBE": 5.4, "optB86b-vdW": 5.5}, "800 °C": {"r²SCAN": 7.2, "PBEsol": 7.6, "RPBE": 7.9, "optB86b-vdW": 8.0}}}, "the lowest form, in r²SCAN": {"form": "The guest is on a site of Si, 0.03 Å from its centre. Empty site: Si (4.7 Å from the guest).", "guest's nearest atoms' distances, Å": {"Si": [2.52, 2.52, 2.52, 2.53, 3.04, 3.07, 3.11, 3.13], "Ti": [2.74, 2.76, 2.77, 2.77]}, "guest's Bader charge, e": -1.18, "guest's Bader volume, Å³": 19.7, "guest's moment, μB": 0.0, "relaxation volume, Å³": 2.6, "atoms around the guest (x y z from it, Å)": "Si -1.77 0.03 -1.79; Si 1.77 0.03 1.79; Si 1.77 0.03 -1.80; Si -1.77 -0.01 1.81; Ti 0.02 -2.03 1.84; Ti 0.00 -2.03 -1.88; Ti -1.83 2.08 0.00; Ti 1.83 2.08 0.00; Si 1.73 -2.50 -0.01; Si -1.72 -2.54 0.01; Si 0.00 2.56 1.77; Si 0.00 2.57 -1.78"}, "the highest saddle, in r²SCAN": {"on a hop in which": "the guest moves 2.25 Å", "guest's nearest atoms' distances, Å": {"Ti": [2.61, 2.62], "Si": [2.7, 2.7, 2.73, 2.73, 2.74, 2.75]}, "guest's Bader charge, e": -0.85, "guest's Bader volume, Å³": 21.6, "guest's moment, μB": 0.0, "relaxation volume, Å³": 1.4, "atoms around the guest (x y z from it, Å)": "Ti 1.01 2.19 -1.02; Ti -0.97 -2.22 1.00; Si -0.80 2.44 0.84; Si -2.57 -0.04 0.85; Si -0.83 -0.05 2.60; Si 0.83 -2.46 -0.86; Si 2.60 0.01 -0.87; Si 0.86 0.02 -2.61; Ti -2.66 1.99 -0.90; Ti 0.90 1.98 2.69; Ti 2.69 -2.02 0.88; Ti -0.87 -2.01 -2.71"}, "path": {"about": "Energies here are r²SCAN's with the quicker settings, over form A, which is the lowest with the final ones. These hops can be repeated without end, and each round advances the guest by 1.78 Å along [0 0 1] on average.", "forms": {"A": {"energy, eV": 0.0, "form": "The guest is on a site of Si, 0.03 Å from its centre. Empty site: Si (4.7 Å from the guest)."}, "B": {"energy, eV": 0.29, "form": "The guest is on a site of Si, 0.14 Å from its centre. Empty site: Si (2.4 Å from the guest)."}, "C": {"energy, eV": 0.46, "form": "The guest is on a site of Si, 0.01 Å from its centre. Empty site: Si (3.5 Å from the guest)."}}, "hops": [{"from": "B", "to": "C", "in which": "an atom of Si moves 2.29 Å", "top, eV": 0.9}, {"from": "C", "to": "B", "in which": "an atom of Si moves 2.29 Å", "top, eV": 0.9}, {"from": "B", "to": "B", "in which": "the guest moves 2.25 Å", "top, eV": 1.06}]}, "run_times": ["r²SCAN relaxation of the perfect supercell, in our DFT code (120 atoms): 64 s on 16 vCPUs (AMD EPYC).", "r²SCAN single points at the full cutoff, on the fine mesh with a search for lower electronic states, and on the coarse mesh, in our DFT code, 9 runs (119 to 120 atoms): 29 to 36 s each on one H100.", "single points in PBEsol, RPBE, optB86b-vdW, in our DFT code, 4 runs (119 to 120 atoms): 9 to 28 s each on one H100.", "relaxations of a reference crystal or molecule in each functional, in our DFT code, 8 runs (1 to 8 atoms): 6 to 66 s each on 8 vCPUs (AMD EPYC, Intel Xeon).", "a search for forms and paths with the learned potential PET-OMat-S 1.0, which only proposes structures (119 atoms): 485 s on 8 vCPUs (Intel Xeon).", "a stretch of the search for the lowest path, which is many r²SCAN relaxations and elastic bands, in our DFT code (119 atoms): 147 s on one H100.", "a search for single sites' forms with the learned potential PET-OMat-S 1.0, which only proposes structures, 2 runs (119 to 120 atoms): 148 to 196 s each on 4 vCPUs (AMD EPYC, Intel Xeon).", "r²SCAN relaxations of one site, in our DFT code, 2 runs (119 to 120 atoms): 134 to 323 s each on 8 vCPUs (AMD EPYC, AMD EPYC 9755)."]}